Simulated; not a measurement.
{"formula": "BaZnSi3O8", "space_group": "P-1", "property": "orbital make-up of the electronic states", "method": {"name": "r²SCAN, with Löwdin's projections of the states", "program": "our DFT code", "known_error": "In our tests on 61 crystals, our DFT code and VASP agreed within 0.05 eV on a centre and 1 point on a share nine times in ten, but another choice of orbitals often changes a share by 10 to 60% of itself, and typically moves a centre by 0.1 eV, or by 0.3 for an early metal's d and 0.7 for a metal's p."}, "notes": ["Our DFT code projects the states on free atoms' orbitals, made orthogonal by Löwdin's method, and our own script averages over energy, so counts and shares are approximate.", "A shell's centre is the mean energy of the middle 80% of its filled states, over all its element's atoms, and its marks are the means around their 10% and 90% points. Its count includes its share of the bonds, so a formally empty shell has one too.", "What a shell has below the lowest energy that is counted, as in the 2s bands of N, O and F, is left out, so its count can be short.", "In our tests against measurement (in arXiv:1505.05245 and arXiv:2007.11150), r²SCAN put the d states of Zn and Cd 1.6 to 3.2 eV too high.", "Energies are from the valence-band top, and states are counted down to −12 eV, or −17 for Ba 5p and Zn 3d. A shell may have gaps between its marks, so its centre is a mean and needn't be a level. Weight in a distant band can pull a mark far out, and the centre too.", "The shares of the highest filled and the lowest empty state are means over any states that are degenerate with them. Those within 0.3 eV can differ, since a flatter band nearby can outweigh that state.", "The empty d shell of Ba is projected on for the shares, and not for the counts.", "The d shell of Ba is wide enough to take in part of the neighbours' states, so its weight in the filled states can be too high.", "These states are calculated without spin–orbit coupling, which would split Ba 5p.", "The remaining notes are on the crystal's structure and ground state.", "The gap in r²SCAN is typically 20 to 30% too narrow, by our tests."], "caution": "Some of these results are doubtful; see the notes after them.", "values": {"filled_shells": {"Ba 5p": {"electrons_per_atom": 5.9, "centre_eV": -10.34, "lower_mark_eV": -10.4, "upper_mark_eV": -9.3}, "Zn 3d": {"electrons_per_atom": 9.9, "centre_eV": -3.43, "lower_mark_eV": -4.8, "upper_mark_eV": -1.0}, "Si 3p": {"electrons_per_atom": 0.9, "centre_eV": -4.7, "lower_mark_eV": -7.5, "upper_mark_eV": -1.7}, "O 2p": {"electrons_per_atom": 5.2, "centre_eV": -2.83, "lower_mark_eV": -6.6, "upper_mark_eV": -0.6}}, "shares_within_0.3_eV_of_the_valence_band_top_percent": {"O 2p": 84, "Zn 3d": 11, "Ba 5d": 1, "Si 3p": 1, "the rest": 2}, "shares_within_0.3_eV_of_the_conduction_band_bottom_percent": {"O 2p": 3, "Ba 5d": 2, "Si 3p": 1, "the rest": 93}, "shares_of_the_highest_filled_state_percent": {"O 2p": 88, "Zn 3d": 9, "Si 3p": 1, "the rest": 2}, "shares_of_the_lowest_empty_state_percent": {"Ba 5d": 2, "O 2p": 1, "Si 3p": 1, "the rest": 96}}, "structure": {"cell": {"a": 7.306, "b": 7.583, "c": 8.189, "alpha": 113.33, "beta": 103.96, "gamma": 102.53}, "sites": [["Ba", "2i", 0.1301, 0.2878, 0.2592], ["Zn", "2i", 0.2136, 0.8201, 0.2044], ["Si", "2i", 0.2491, 0.1846, 0.8364], ["Si", "2i", 0.3314, 0.5842, 0.8291], ["Si", "2i", 0.366, 0.8063, 0.5907], ["O", "2i", 0.0424, 0.1288, 0.8703], ["O", "2i", 0.1993, 0.6743, 0.9442], ["O", "2i", 0.2553, 0.6948, 0.3632], ["O", "2i", 0.2701, 0.3357, 0.7408], ["O", "2i", 0.2688, 0.9724, 0.6996], ["O", "2i", 0.29, 0.6122, 0.6365], ["O", "2i", 0.3942, 0.1037, 0.3266], ["O", "2i", 0.4261, 0.3061, 0.0499]], "relaxed_in": "r²SCAN", "starting_structure": "a guess, made by putting other elements into another crystal's structure, and relaxing or resizing it with learned potentials"}, "ground_state": {"method": "r²SCAN", "program": "our DFT code", "energy_above_hull_meV_per_atom": 0, "magnetic_order": "none"}, "notes_on_the_results": {"notes": ["The highest energy at which Ba 5p holds most of the states is −10.17 eV, and the next band begins 0.85 eV above that.", "The rest of the states lies in shells that aren't named, such as most elements' outer s, or in no orbital, as between the atoms. At the conduction-band bottom it is so large that the named shells are a poor description. Most metals' empty p shells aren't projected on, so their neighbours' counts and shares take in part of that weight."]}, "run_times": {"this_property": ["Our DFT code, r²SCAN single point with density of states, 2 runs (26 atoms, 4×4×4 k-mesh, 648-point k-mesh for the density of states): 81 to 99 s each on 16 vCPUs (AMD EPYC).", "Of these, the runs added for the analysis of the shells (methods run: r²SCAN) used 22 vCPU-minutes.", "Of these, the runs added for the analysis of the band edges (methods run: r²SCAN) used 26 vCPU-minutes.", "A calculation may also rest on runs that weren't added for it."]}}